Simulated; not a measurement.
{"material": "amorphous Y₀.₆Nb₀.₄O₁.₉ on GaAs", "family": "amorphous insulators on silicon, germanium and other cubic channels", "design": {"channel": "GaAs", "host": "Y", "guest": "Nb", "share": 0.4, "nitrogen": 0}, "what": "one periodic stack of amorphous Y₀.₆Nb₀.₄O₁.₉ and GaAs(001), with two interfaces", "formula": "Ga48Nb17Y25As40O92", "method": "A stack is periodic, with two abrupt interfaces on GaAs(001), and has no native oxide, interlayer, hydrogen or fixed charge. Both of the channel's faces end in Ga. The insulator has just enough extra anions to take the electrons of the faces' cut bonds. The insulator was melted and quenched between the faces by the learned potential PET-MAD, with every mass set to 25 u, under restraints that keep the channel whole, its back bonds free of anions, the anions apart and the film unpolarised. Then r²SCAN relaxed it for up to about eight steps at one k-point, with the channel's inner planes held, and lined up the two sides by the potentials at their atoms. The insulator's edges are medians over 6 cells of the glass alone, which PET-MAD quenched and r²SCAN relaxed. They are from PBE0 with 1/ε∞ of exact exchange, in one snapshot of PET-MAD's zero-point and 300 K vibrations. The channel's edges are HSE06's at r²SCAN's lattice, with the valence edge raised as spin–orbit coupling raises r²SCAN's. The code is our DFT code, but for the channel's lattice and spin–orbit shift and the glass's ε∞, which are VASP's.", "check_against_measurements": {"summary": "This method failed its check, against internal photoemission from one group on 12 channels and photoemission from seven groups on silicon. Between channels, a change in the insulator's conduction edge over the channel's valence edge was 0.68 eV off (root mean square), where 0.5 was allowed and predicting no change gives 0.70. A change of insulator was 0.69 eV off for electrons, against 0.64, and 0.87 for holes, against 0.92. Without silica, both were about twice as far off as predicting no change. Against internal photoemission, the conduction edges of insulators other than silica lay 0.5 eV too low on silicon, on average, and 0.5 eV too high on germanium. Barriers for holes were 0.7 eV too high on average, and Al₂O₃'s and HfO₂'s on silicon 0.9 to 2.3 eV too high. Nine of the alloy channels weren't compared, SiGe among them. The channel's gap, which the barrier for electrons subtracts, is unchecked, as are the density, the permittivity and the bonds.", "properties": {}}, "caveats": ["The potential feels no long-range field, and it sets where the ions near the interface end up, and so the interface's dipole. Melting eight pairs again in r²SCAN moved their mean barriers by up to 0.7 eV, and the standard errors leave that out.", "A stack has a gap if r²SCAN gives it over 0.3 eV at its one k-point. The others are averaged in, and the mean is unsound if they are the majority.", "By our own rule, a cell is partly crystallised if its cations' strongest Bragg peak is over half a perfect crystal's. Glassy ones have 0.15 to 0.4 of it, and some lie between.", "The hybrid's gaps of these glasses can miss those of real films by about 2 eV either way. Silica's is 9.9 eV against a measured 8.9 (Afanas'ev and Stesmans, 2000)."], "this_stack": {"electron_barrier_ev": 1.323, "hole_barrier_ev": 3.132, "r2scan_gap_at_one_k_point_ev": 1.509}, "mean_of_all_stacks": {"electron_barrier_ev": 1.422, "hole_barrier_ev": 3.033, "percent_with_a_gap": 100.0}, "partly_crystallised": false, "strongest_bragg_peak_of_the_cations": 0.174, "mean_atom_of_the_channel_faces": {"bonds_to_insulator_anions": 2.062, "bonds_to_insulator_cations": 0.062, "bonds_along_the_face": 0.0, "share_with_under_four_bonds": 0.0}, "largest_force_left_ev_angstrom": 0.127, "quench_ps": 13.8, "structure_from_learned_potential": {"lattice_angstrom": [[11.336, 0.0, 0.0], [0.0, 11.336, 0.0], [0.0, 0.0, 31.479]], "sites_fractional": [["Ga", 0.9881, 0.977, 0.4496], ["Ga", 0.2557, 0.288, 0.4555], ["Ga", 0.9888, 0.5325, 0.4594], ["Ga", 0.3048, 0.7668, 0.4599], ["Ga", 0.4862, 0.0059, 0.4445], ["Ga", 0.7177, 0.2, 0.4468], ["Ga", 0.4829, 0.4797, 0.4563], ["Ga", 0.748, 0.7693, 0.4423], ["As", 0.1206, 0.4006, 0.4098], ["As", 0.3618, 0.1419, 0.4065], ["As", 0.1401, 0.8659, 0.4121], ["As", 0.3868, 0.6259, 0.408], ["As", 0.6221, 0.3677, 0.4105], ["As", 0.883, 0.1234, 0.4048], ["As", 0.6145, 0.8828, 0.4007], ["As", 0.8655, 0.6238, 0.4048], ["Ga", 0.0059, 0.2612, 0.362], ["Ga", 0.2476, 0.0013, 0.3628], ["Ga", 0.005, 0.7503, 0.3628], ["Ga", 0.2514, 0.507, 0.3618], ["Ga", 0.497, 0.2494, 0.361], ["Ga", 0.7525, 0.0012, 0.3589], ["Ga", 0.4994, 0.7482, 0.3587], ["Ga", 0.7458, 0.4938, 0.3611], ["As", 0.125, 0.125, 0.3151], ["As", 0.375, 0.375, 0.3151], ["As", 0.125, 0.625, 0.3151], ["As", 0.375, 0.875, 0.3151], ["As", 0.625, 0.125, 0.3151], ["As", 0.875, 0.375, 0.3151], ["As", 0.625, 0.625, 0.3151], ["As", 0.875, 0.875, 0.3151], ["Ga", 0.0, 0.0, 0.2701], ["Ga", 0.25, 0.25, 0.2701], ["Ga", 0.0, 0.5, 0.2701], ["Ga", 0.25, 0.75, 0.2701], ["Ga", 0.5, 0.0, 0.2701], ["Ga", 0.75, 0.25, 0.2701], ["Ga", 0.5, 0.5, 0.2701], ["Ga", 0.75, 0.75, 0.2701], ["As", 0.125, 0.375, 0.2251], ["As", 0.375, 0.125, 0.2251], ["As", 0.125, 0.875, 0.2251], ["As", 0.375, 0.625, 0.2251], ["As", 0.625, 0.375, 0.2251], ["As", 0.875, 0.125, 0.2251], ["As", 0.625, 0.875, 0.2251], ["As", 0.875, 0.625, 0.2251], ["Ga", 0.0, 0.25, 0.1801], ["Ga", 0.25, 0.0, 0.1801], ["Ga", 0.0, 0.75, 0.1801], ["Ga", 0.25, 0.5, 0.1801], ["Ga", 0.5, 0.25, 0.1801], ["Ga", 0.75, 0.0, 0.1801], ["Ga", 0.5, 0.75, 0.1801], ["Ga", 0.75, 0.5, 0.1801], ["As", 0.125, 0.125, 0.1351], ["As", 0.375, 0.375, 0.1351], ["As", 0.125, 0.625, 0.1351], ["As", 0.375, 0.875, 0.1351], ["As", 0.625, 0.125, 0.1351], ["As", 0.875, 0.375, 0.1351], ["As", 0.625, 0.625, 0.1351], ["As", 0.875, 0.875, 0.1351], ["Ga", 0.9999, 0.0051, 0.0871], ["Ga", 0.2441, 0.2512, 0.0875], ["Ga", 0.0045, 0.4922, 0.0882], ["Ga", 0.2532, 0.7516, 0.0896], ["Ga", 0.5001, 0.0013, 0.0892], ["Ga", 0.7573, 0.2414, 0.0863], ["Ga", 0.5018, 0.4974, 0.0914], ["Ga", 0.7518, 0.7478, 0.0943], ["As", 0.1251, 0.3696, 0.0344], ["As", 0.3656, 0.1228, 0.0427], ["As", 0.1429, 0.8878, 0.0437], ["As", 0.3827, 0.6253, 0.0461], ["As", 0.6276, 0.378, 0.0464], ["As", 0.8903, 0.1275, 0.0351], ["As", 0.6423, 0.8774, 0.0495], ["As", 0.8677, 0.618, 0.0502], ["Ga", 0.0454, 0.2404, 0.9709], ["Ga", 0.2484, 0.0224, 0.9849], ["Ga", 0.9936, 0.7572, 0.0176], ["Ga", 0.2787, 0.4887, 0.9987], ["Ga", 0.4851, 0.2651, 0.0052], ["Ga", 0.7915, 0.9595, 0.9979], ["Ga", 0.5354, 0.7363, 0.0083], ["Ga", 0.7371, 0.517, 0.9993], ["Y", 0.3892, 0.5642, 0.8184], ["O", 0.1352, 0.1238, 0.636], ["O", 0.0595, 0.8977, 0.8594], ["O", 0.6022, 0.1028, 0.8883], ["Y", 0.6888, 0.3329, 0.8087], ["Nb", 0.2258, 0.8069, 0.8179], ["Nb", 0.2526, 0.3064, 0.7944], ["O", 0.5355, 0.8106, 0.7004], ["O", 0.8689, 0.6329, 0.8155], ["Y", 0.9797, 0.2276, 0.504], ["O", 0.7787, 0.204, 0.5023], ["O", 0.31, 0.2105, 0.7482], ["O", 0.5386, 0.7469, 0.5639], ["O", 0.9332, 0.4872, 0.7246], ["O", 0.5526, 0.0139, 0.5524], ["O", 0.9811, 0.6446, 0.5045], ["O", 0.3194, 0.6535, 0.6089], ["Nb", 0.8666, 0.3409, 0.7141], ["Y", 0.0572, 0.0321, 0.5748], ["Y", 0.6379, 0.9703, 0.8328], ["O", 0.3542, 0.4391, 0.8746], ["O", 0.7261, 0.6735, 0.6688], ["O", 0.5267, 0.0707, 0.6974], ["O", 0.7184, 0.7282, 0.499], ["O", 0.5967, 0.5242, 0.8251], ["O", 0.0472, 0.6684, 0.9696], ["O", 0.3633, 0.0123, 0.9386], ["O", 0.7169, 0.4769, 0.7591], ["O", 0.712, 0.1348, 0.8043], ["Nb", 0.5399, 0.0166, 0.9328], ["O", 0.6685, 0.7605, 0.8388], ["O", 0.8602, 0.7932, 0.894], ["O", 0.772, 0.183, 0.7221], ["O", 0.0998, 0.7662, 0.6639], ["O", 0.9288, 0.8976, 0.5874], ["O", 0.2396, 0.3652, 0.5805], ["O", 0.7196, 0.9581, 0.7449], ["O", 0.5283, 0.5508, 0.5087], ["O", 0.6908, 0.9459, 0.9502], ["O", 0.445, 0.8917, 0.6214], ["Nb", 0.6363, 0.1515, 0.5348], ["O", 0.5711, 0.3894, 0.9141], ["O", 0.7114, 0.9029, 0.6486], ["O", 0.5185, 0.0104, 0.7814], ["O", 0.491, 0.8235, 0.9617], ["Y", 0.6393, 0.3772, 0.5998], ["O", 0.0463, 0.6732, 0.8845], ["O", 0.9077, 0.21, 0.9366], ["O", 0.2919, 0.9138, 0.8582], ["O", 0.8661, 0.8711, 0.4586], ["Y", 0.5779, 0.0389, 0.6254], ["O", 0.4033, 0.3875, 0.976], ["O", 0.6, 0.1003, 0.4708], ["O", 0.749, 0.4799, 0.5422], ["Nb", 0.9558, 0.2858, 0.8827], ["O", 0.5529, 0.2838, 0.5387], ["O", 0.9916, 0.4301, 0.8556], ["O", 0.399, 0.8999, 0.4766], ["O", 0.0667, 0.7525, 0.794], ["O", 0.851, 0.9209, 0.8155], ["Y", 0.3925, 0.8682, 0.5471], ["O", 0.6941, 0.1726, 0.5918], ["O", 0.5249, 0.5314, 0.6955], ["O", 0.6464, 0.6423, 0.9774], ["O", 0.1936, 0.4745, 0.8155], ["Y", 0.7121, 0.2693, 0.9337], ["Nb", 0.3684, 0.2999, 0.6146], ["Nb", 0.907, 0.5321, 0.5514], ["O", 0.9997, 0.2126, 0.569], ["Nb", 0.0227, 0.7808, 0.9287], ["O", 0.7909, 0.3014, 0.8697], ["O", 0.8842, 0.8206, 0.7024], ["O", 0.3812, 0.4158, 0.7754], ["Y", 0.3992, 0.9147, 0.7392], ["O", 0.0868, 0.339, 0.9218], ["O", 0.5174, 0.3035, 0.6499], ["Y", 0.1582, 0.5088, 0.8875], ["Y", 0.5072, 0.7095, 0.6352], ["O", 0.5684, 0.2663, 0.7572], ["O", 0.2724, 0.6777, 0.8602], ["O", 0.2213, 0.9233, 0.7764], ["O", 0.2814, 0.558, 0.9447], ["O", 0.3514, 0.4058, 0.4812], ["O", 0.0065, 0.1557, 0.8507], ["O", 0.1365, 0.5048, 0.652], ["Y", 0.8985, 0.8143, 0.5241], ["Nb", 0.1589, 0.6447, 0.6281], ["O", 0.8161, 0.68, 0.5702], ["O", 0.9339, 0.4399, 0.5972], ["Y", 0.4343, 0.338, 0.7132], ["Nb", 0.7052, 0.6353, 0.8036], ["Y", 0.1504, 0.1631, 0.7083], ["O", 0.1057, 0.3024, 0.7669], ["O", 0.1654, 0.8647, 0.9347], ["Nb", 0.4428, 0.4828, 0.9207], ["O", 0.686, 0.6959, 0.7487], ["Nb", 0.6817, 0.5461, 0.7045], ["Nb", 0.6253, 0.1139, 0.7431], ["O", 0.9949, 0.0079, 0.5076], ["O", 0.2826, 0.3058, 0.6666], ["Y", 0.3522, 0.7964, 0.9122], ["O", 0.5661, 0.1597, 0.9687], ["O", 0.9614, 0.4255, 0.5043], ["O", 0.745, 0.4095, 0.6752], ["O", 0.0363, 0.6513, 0.5885], ["Y", 0.3413, 0.5167, 0.5422], ["O", 0.7928, 0.4192, 0.9604], ["O", 0.3984, 0.138, 0.6065], ["O", 0.9119, 0.8563, 0.977], ["Y", 0.8948, 0.7649, 0.6322], ["Y", 0.6528, 0.7555, 0.9174], ["Y", 0.2855, 0.9975, 0.6331], ["O", 0.6222, 0.5736, 0.6019], ["Nb", 0.7118, 0.8408, 0.7037], ["Y", 0.9019, 0.1117, 0.787], ["O", 0.8753, 0.315, 0.7784], ["Y", 0.0096, 0.4755, 0.7887], ["O", 0.5309, 0.8896, 0.8873], ["O", 0.3047, 0.702, 0.5137], ["O", 0.2245, 0.9332, 0.5738], ["Y", 0.1788, 0.0595, 0.8821], ["Y", 0.0742, 0.8715, 0.7266], ["O", 0.0198, 0.0474, 0.7394], ["O", 0.3559, 0.7413, 0.7851], ["Nb", 0.9378, 0.8003, 0.8385], ["O", 0.1602, 0.2081, 0.4894], ["O", 0.243, 0.9705, 0.6992], ["O", 0.989, 0.2756, 0.6842], ["O", 0.2511, 0.206, 0.8409], ["O", 0.4929, 0.6356, 0.9032], ["O", 0.4513, 0.4304, 0.5888], ["Nb", 0.6439, 0.632, 0.544], ["O", 0.143, 0.1126, 0.9536], ["Y", 0.0781, 0.3187, 0.619]]}, "structure_after_r2scan": {"lattice_angstrom": [[11.336, 0.0, 0.0], [0.0, 11.336, 0.0], [0.0, 0.0, 31.479]], "sites_fractional": [["Ga", 0.9856, 0.9731, 0.45], ["Ga", 0.2526, 0.285, 0.4544], ["Ga", 0.9865, 0.525, 0.4584], ["Ga", 0.3038, 0.7645, 0.4596], ["Ga", 0.4842, 0.0036, 0.4443], ["Ga", 0.7153, 0.1981, 0.447], ["Ga", 0.4797, 0.4754, 0.4552], ["Ga", 0.7475, 0.7652, 0.4419], ["As", 0.1204, 0.4006, 0.4088], ["As", 0.3604, 0.14, 0.4062], ["As", 0.1385, 0.8642, 0.4121], ["As", 0.387, 0.6246, 0.4077], ["As", 0.6204, 0.365, 0.4102], ["As", 0.881, 0.122, 0.4051], ["As", 0.6144, 0.8816, 0.4011], ["As", 0.8643, 0.6203, 0.4043], ["Ga", 0.0052, 0.26, 0.3623], ["Ga", 0.2465, 0.9997, 0.3627], ["Ga", 0.0037, 0.7489, 0.363], ["Ga", 0.2521, 0.5073, 0.3614], ["Ga", 0.4959, 0.2478, 0.3608], ["Ga", 0.7515, 0.0002, 0.359], ["Ga", 0.4994, 0.7479, 0.3587], ["Ga", 0.7434, 0.4917, 0.3609], ["As", 0.125, 0.125, 0.3151], ["As", 0.375, 0.375, 0.3151], ["As", 0.125, 0.625, 0.3151], ["As", 0.375, 0.875, 0.3151], ["As", 0.625, 0.125, 0.3151], ["As", 0.875, 0.375, 0.3151], ["As", 0.625, 0.625, 0.3151], ["As", 0.875, 0.875, 0.3151], ["Ga", 0.0, 0.0, 0.2701], ["Ga", 0.25, 0.25, 0.2701], ["Ga", 0.0, 0.5, 0.2701], ["Ga", 0.25, 0.75, 0.2701], ["Ga", 0.5, 0.0, 0.2701], ["Ga", 0.75, 0.25, 0.2701], ["Ga", 0.5, 0.5, 0.2701], ["Ga", 0.75, 0.75, 0.2701], ["As", 0.125, 0.375, 0.2251], ["As", 0.375, 0.125, 0.2251], ["As", 0.125, 0.875, 0.2251], ["As", 0.375, 0.625, 0.2251], ["As", 0.625, 0.375, 0.2251], ["As", 0.875, 0.125, 0.2251], ["As", 0.625, 0.875, 0.2251], ["As", 0.875, 0.625, 0.2251], ["Ga", 0.0, 0.25, 0.1801], ["Ga", 0.25, 0.0, 0.1801], ["Ga", 0.0, 0.75, 0.1801], ["Ga", 0.25, 0.5, 0.1801], ["Ga", 0.5, 0.25, 0.1801], ["Ga", 0.75, 0.0, 0.1801], ["Ga", 0.5, 0.75, 0.1801], ["Ga", 0.75, 0.5, 0.1801], ["As", 0.125, 0.125, 0.1351], ["As", 0.375, 0.375, 0.1351], ["As", 0.125, 0.625, 0.1351], ["As", 0.375, 0.875, 0.1351], ["As", 0.625, 0.125, 0.1351], ["As", 0.875, 0.375, 0.1351], ["As", 0.625, 0.625, 0.1351], ["As", 0.875, 0.875, 0.1351], ["Ga", 0.0005, 0.0043, 0.0868], ["Ga", 0.2419, 0.2532, 0.0878], ["Ga", 0.0047, 0.4922, 0.088], ["Ga", 0.2527, 0.7514, 0.0893], ["Ga", 0.4999, 0.0016, 0.0895], ["Ga", 0.757, 0.2424, 0.0863], ["Ga", 0.5007, 0.4983, 0.0909], ["Ga", 0.7516, 0.7477, 0.0936], ["As", 0.1218, 0.3681, 0.0341], ["As", 0.364, 0.1233, 0.0435], ["As", 0.1417, 0.8861, 0.0424], ["As", 0.3795, 0.624, 0.0448], ["As", 0.6263, 0.3773, 0.0457], ["As", 0.8873, 0.125, 0.0343], ["As", 0.6394, 0.8777, 0.049], ["As", 0.8659, 0.6157, 0.049], ["Ga", 0.0326, 0.2335, 0.9719], ["Ga", 0.2448, 0.0259, 0.986], ["Ga", 0.9911, 0.7563, 0.0163], ["Ga", 0.2747, 0.4863, 0.9976], ["Ga", 0.4813, 0.2649, 0.0051], ["Ga", 0.7858, 0.9563, 0.9966], ["Ga", 0.5318, 0.7374, 0.0079], ["Ga", 0.733, 0.517, 0.9976], ["Y", 0.3706, 0.5581, 0.8141], ["O", 0.1277, 0.1106, 0.6375], ["O", 0.0505, 0.8873, 0.8566], ["O", 0.5917, 0.0967, 0.8876], ["Y", 0.6763, 0.3246, 0.8087], ["Nb", 0.2078, 0.8042, 0.8187], ["Nb", 0.2394, 0.2976, 0.7932], ["O", 0.5248, 0.8052, 0.7001], ["O", 0.8553, 0.6239, 0.8147], ["Y", 0.9775, 0.2178, 0.5048], ["O", 0.7746, 0.2018, 0.5026], ["O", 0.2959, 0.2005, 0.7467], ["O", 0.5321, 0.7382, 0.5623], ["O", 0.9217, 0.4765, 0.7231], ["O", 0.552, 0.009, 0.5517], ["O", 0.9781, 0.6352, 0.5036], ["O", 0.314, 0.6502, 0.6094], ["Nb", 0.8556, 0.3295, 0.7125], ["Y", 0.0527, 0.0207, 0.5762], ["Y", 0.6279, 0.9651, 0.8329], ["O", 0.3415, 0.439, 0.8719], ["O", 0.7127, 0.6662, 0.6679], ["O", 0.511, 0.0694, 0.6969], ["O", 0.7164, 0.7218, 0.4983], ["O", 0.5785, 0.5201, 0.8228], ["O", 0.0407, 0.6637, 0.9681], ["O", 0.3533, 0.0106, 0.9385], ["O", 0.7053, 0.4696, 0.7588], ["O", 0.7033, 0.1268, 0.8026], ["Nb", 0.5302, 0.0117, 0.9328], ["O", 0.6576, 0.7556, 0.8372], ["O", 0.8481, 0.7877, 0.8932], ["O", 0.7539, 0.1795, 0.7186], ["O", 0.087, 0.7522, 0.6644], ["O", 0.9253, 0.8843, 0.5878], ["O", 0.2384, 0.355, 0.5772], ["O", 0.7113, 0.9545, 0.742], ["O", 0.5271, 0.5436, 0.5078], ["O", 0.6833, 0.943, 0.9493], ["O", 0.4432, 0.8877, 0.6199], ["Nb", 0.6313, 0.1487, 0.5348], ["O", 0.5579, 0.3804, 0.9085], ["O", 0.6995, 0.8957, 0.6475], ["O", 0.51, 0.9985, 0.7806], ["O", 0.4826, 0.8248, 0.9614], ["Y", 0.6352, 0.3718, 0.6008], ["O", 0.0314, 0.6664, 0.8825], ["O", 0.8948, 0.2045, 0.9367], ["O", 0.2817, 0.9084, 0.8585], ["O", 0.8653, 0.8659, 0.459], ["Y", 0.5725, 0.0397, 0.6249], ["O", 0.4002, 0.3863, 0.9749], ["O", 0.5963, 0.1, 0.4705], ["O", 0.7449, 0.471, 0.5412], ["Nb", 0.9458, 0.2779, 0.8831], ["O", 0.5404, 0.2763, 0.5409], ["O", 0.9824, 0.4205, 0.855], ["O", 0.3957, 0.8979, 0.4761], ["O", 0.0528, 0.7451, 0.7924], ["O", 0.8406, 0.9145, 0.8152], ["Y", 0.3899, 0.8656, 0.5469], ["O", 0.6929, 0.1698, 0.5913], ["O", 0.5163, 0.5185, 0.6948], ["O", 0.645, 0.6463, 0.9773], ["O", 0.1801, 0.4667, 0.8131], ["Y", 0.7003, 0.2669, 0.9327], ["Nb", 0.3647, 0.2915, 0.6117], ["Nb", 0.9033, 0.5208, 0.5504], ["O", 0.0038, 0.2028, 0.5695], ["Nb", 0.012, 0.7753, 0.9276], ["O", 0.7817, 0.2914, 0.8685], ["O", 0.8732, 0.8103, 0.7015], ["O", 0.365, 0.4068, 0.772], ["Y", 0.3856, 0.9018, 0.7408], ["O", 0.0735, 0.3336, 0.9225], ["O", 0.5132, 0.2872, 0.648], ["Y", 0.147, 0.5032, 0.8868], ["Y", 0.5033, 0.7047, 0.6337], ["O", 0.5545, 0.2562, 0.7582], ["O", 0.261, 0.6735, 0.8586], ["O", 0.208, 0.9214, 0.7779], ["O", 0.2713, 0.5509, 0.9429], ["O", 0.3479, 0.4033, 0.4803], ["O", 0.9974, 0.1461, 0.8517], ["O", 0.1343, 0.4962, 0.6508], ["Y", 0.8982, 0.8045, 0.5238], ["Nb", 0.1532, 0.6374, 0.6276], ["O", 0.8128, 0.67, 0.5693], ["O", 0.9336, 0.4283, 0.5956], ["Y", 0.4239, 0.322, 0.7116], ["Nb", 0.6907, 0.6287, 0.8026], ["Y", 0.1367, 0.1474, 0.7086], ["O", 0.0905, 0.2886, 0.7673], ["O", 0.1542, 0.859, 0.9318], ["Nb", 0.433, 0.4765, 0.9183], ["O", 0.6755, 0.6891, 0.7474], ["Nb", 0.6716, 0.5375, 0.7041], ["Nb", 0.6133, 0.1055, 0.7422], ["O", 0.9927, 0.0019, 0.5084], ["O", 0.2758, 0.2947, 0.6628], ["Y", 0.3432, 0.79, 0.912], ["O", 0.5568, 0.1562, 0.9678], ["O", 0.9575, 0.4162, 0.5027], ["O", 0.7366, 0.4031, 0.6734], ["O", 0.0328, 0.6391, 0.5872], ["Y", 0.3423, 0.5138, 0.5416], ["O", 0.7794, 0.4211, 0.9565], ["O", 0.3907, 0.1286, 0.6038], ["O", 0.9065, 0.854, 0.9757], ["Y", 0.8872, 0.7528, 0.6322], ["Y", 0.6445, 0.7531, 0.9172], ["Y", 0.283, 0.9894, 0.6343], ["O", 0.6197, 0.5678, 0.6006], ["Nb", 0.7003, 0.8337, 0.7024], ["Y", 0.895, 0.1039, 0.7886], ["O", 0.8611, 0.3052, 0.7768], ["Y", 0.9954, 0.4654, 0.7881], ["O", 0.52, 0.8849, 0.887], ["O", 0.3045, 0.698, 0.5131], ["O", 0.2196, 0.9223, 0.5757], ["Y", 0.1712, 0.0525, 0.8832], ["Y", 0.0607, 0.8586, 0.7269], ["O", 0.0057, 0.0357, 0.7394], ["O", 0.3357, 0.7358, 0.7828], ["Nb", 0.9242, 0.7899, 0.8378], ["O", 0.1548, 0.2018, 0.4862], ["O", 0.2305, 0.9552, 0.6995], ["O", 0.9795, 0.2647, 0.6833], ["O", 0.2413, 0.1999, 0.8403], ["O", 0.4845, 0.6312, 0.9053], ["O", 0.4457, 0.4307, 0.5917], ["Nb", 0.6419, 0.6258, 0.5431], ["O", 0.1356, 0.11, 0.9541], ["Y", 0.0791, 0.3089, 0.6194]]}, "definitions": "The barrier for holes is the channel's valence edge less the insulator's, and that for electrons is the insulator's conduction edge less the channel's. By our own rule, the glass's valence edge passes over one filled level for every 20 anions, which in oxides usually puts it 0.2 to 0.7 eV under the highest, and with nitrogen can put it further. Its conduction edge passes over up to as many empty levels that are spread over fewer than ten atoms.", "run_times": ["r²SCAN and HSE06 on the channel's crystal in our DFT code (8 atoms): 46 s on 16 vCPUs (Intel Xeon).", "melt, quench and vibrations of the glass with PET-MAD, 6 runs (99 atoms): 999 to 1,893 s each on 4 vCPUs (AMD EPYC, Intel Xeon).", "r²SCAN relaxation of the glass in our DFT code, 6 runs (99 atoms): 93 to 601 s each on 16 vCPUs (AMD EPYC, Intel Xeon).", "levels of the glass in our DFT code, once with HSE06 and twice with dielectric-dependent PBE0, 6 runs (99 atoms): 321 to 788 s each on 16 vCPUs (AMD EPYC, Intel Xeon).", "melt and quench of the insulator on the channel with PET-MAD, 10 runs (222 atoms): 497 to 1,052 s each on 16 vCPUs (AMD EPYC, Intel Xeon).", "r²SCAN relaxation of the stack in our DFT code, 10 runs (222 atoms): 207 to 585 s each on 16 vCPUs (AMD EPYC, Intel Xeon)."]}